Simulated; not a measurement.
{"formula": "C11H11BF2O3S", "space_group": "P-1", "property": "refractive index and optical absorption", "method": {"name": "r²SCAN+rVV10 by independent particles, moved to HSE06's gap, without excitons, local fields, phonons or spin–orbit coupling", "program": "dft", "known_error": "In our tests on three crystals of molecules or rare-gas atoms the refractive index was 6 to 9% too high, partly because their relaxed cells are denser than the measured ones."}, "notes": ["Local fields, which are strong in a molecule or a molecular ion, would lower the index most along its bonds, and can halve the birefringence, though they hardly changed a carbonate's.", "The onsets rest on HSE06's gap, which is too narrow in such crystals, and leave out excitons, which lower a real edge and so take back much of that error, or reverse it. In our two tests, that gap lay 0.3 and 0.4 eV above the measured edge of absorption.", "Coordinates of k are in the reciprocal axes of the conventional cell.", "The remaining notes are on the crystal's structure and ground state.", "In a crystal of molecules, the gap in r²SCAN+rVV10 was typically 35 to 45% narrower than by G₀W₀ in our tests."], "structure": {"cell": {"a": 7.919, "b": 7.805, "c": 10.808, "alpha": 104.11, "beta": 101.79, "gamma": 113.22}, "sites": [["C", "2i", 0.0169, 0.2509, 0.4664], ["C", "2i", 0.095, 0.2112, 0.6908], ["C", "2i", 0.1537, 0.2686, 0.5867], ["C", "2i", 0.1748, 0.7891, 0.548], ["C", "2i", 0.2286, 0.2274, 0.8025], ["C", "2i", 0.2493, 0.5984, 0.0531], ["C", "2i", 0.297, 0.8181, 0.6721], ["C", "2i", 0.3513, 0.3418, 0.5995], ["C", "2i", 0.3737, 0.1079, 0.1357], ["C", "2i", 0.4265, 0.3043, 0.8147], ["C", "2i", 0.4879, 0.3614, 0.7119], ["H", "2i", 0.0573, 0.8504, 0.3173], ["H", "2i", 0.1836, 0.1785, 0.8813], ["H", "2i", 0.1789, 0.5904, 0.9529], ["H", "2i", 0.1948, 0.4492, 0.0582], ["H", "2i", 0.2307, 0.8008, 0.4658], ["H", "2i", 0.2211, 0.6925, 0.1305], ["H", "2i", 0.2203, 0.0694, 0.1149], ["H", "2i", 0.3605, 0.581, 0.2811], ["H", "2i", 0.3969, 0.3832, 0.519], ["H", "2i", 0.3894, -0.005, 0.0641], ["H", "2i", 0.4538, 0.2541, 0.1303], ["B", "2i", 0.025, 0.7141, 0.7546], ["O", "2i", 0.0845, 0.2722, 0.3667], ["O", "2i", 0.2379, 0.8, 0.7738], ["O", "2i", 0.4535, 0.6837, 0.0722], ["S", "2i", 0.4601, 0.1155, 0.3053], ["F", "2i", 0.0033, 0.8194, 0.8676], ["F", "2i", 0.0441, 0.4854, 0.2593]], "relaxed_in": "r²SCAN+rVV10", "starting_structure": "a measured one from the Crystallography Open Database"}, "values": {"refractive_index_at_long_wavelengths": 1.84, "electronic_permittivity": 3.45, "refractive_index_at_589_nm": 1.97, "refractive_index_at_589_nm_by_polarisation": {"at 27° from b": 1.54, "at 31° from c": 1.84, "at 42° from a": 2.53}, "birefringence_at_long_wavelengths": 0.693, "birefringence_at_589_nm": 0.993, "abbe_number": 6.2, "onset_of_direct_absorption_at_1_per_μm_eV": 3.1, "onset_above_band_gap_eV": 0.1, "onset_of_direct_absorption_at_10_per_μm_eV": 3.12, "direct_absorption_at_589_nm_per_μm": 0, "efficiency_of_an_ideal_solar_cell_0.5_μm_thick_by_direct_absorption_percent": 3.1}, "ground_state": {"method": "r²SCAN+rVV10", "program": "dft", "energy_above_hull_meV_per_atom": 169, "magnetic_order": "none"}, "notes_on_the_results": {"notes": ["Every transition is moved up by 0.63 eV, which makes the least direct gap 3.10 eV, as in HSE06. The band gap in HSE06 is 3.00 eV, and without phonons nothing is absorbed between the two.", "The transition across r²SCAN+rVV10's least direct gap, at a point near k = (0.05, 0.2, −0.2), is allowed: its Kane energy 2|p|²/m is 1.15 eV, as a mean over polarisations.", "Some polarisation reaches 1 per μm at 3.10 eV, and at 3.26 eV all of them do, a spread of 0.16 eV. The first polarisation lies at 40° from a and the last at 36° from c, 87° apart.", "Up to 10 eV, the mean ε₂, smoothed by 0.1 eV, has 6 peaks, of which the lowest in energy and the most prominent are 9.1 at 3.3 eV, 0.87 at 4.1 eV, 1.0 at 5.2 eV and 2.5 at 6.2 eV.", "The mean indices, the absorption, its onsets and the efficiency are from n and k averaged over the three principal polarisations, whose permittivities are the eigenvalues of the complex tensor. The electronic permittivity is the mean of those eigenvalues in the static limit, and so needn't be the mean index squared.", "Sunlight (AM1.5G) offers 1.9 mA/cm² above the band gap of 3.00 eV, of which a film 500 nm thick on a mirror, with no reflection at its front, absorbs 1.3 by direct transitions. With only the radiative loss of a perfect absorber with that gap, a film's efficiency would be 3.1%.", "At photon energies where a polarisation has a negative ε₁ and an ε₂ under 0.05, it reflects light and hardly absorbs it, so its k counts as zero in the absorption, the onsets and the efficiency."]}, "run_times": {"this_property": ["HSE06 single point with band energies (58 atoms, 18 k-points, bands at 7 k-points): 19 s on 32 vCPUs (AMD EPYC).", "r²SCAN+rVV10 single point with independent-particle optics (58 atoms, 48 k-points, 234 bands, k·p interpolation between the k-points): 81 s on 16 vCPUs (Intel Xeon).", "r²SCAN+rVV10 single point with independent-particle optics (58 atoms, 48 k-points, 1 k-point for the optics, 75 empty bands): 58 s on 16 vCPUs (Intel Xeon).", "Together these used 47 vCPU-minutes."]}}